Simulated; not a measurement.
{"formula": "Ba3SrCa2S6", "space_group": "C2/m", "property": "dielectric response", "method": {"name": "r²SCAN perturbation theory for the field, and r²SCAN+rVV10 finite displacements for the vibrations, at 0 K", "program": "dft", "known_error": "In our tests against measurements, in r²SCAN, electronic permittivities of main-group and closed-shell compounds were typically 4% too high (65 crystals), and static ones under 20 were 4% off (85, mostly measured at room temperature)."}, "notes": ["The indices and the reflectance, at normal incidence, hold well below the gap and above the vibrations, and the polarisability is by Clausius and Mossotti's relation. A single permittivity is a mean over directions, and the single index and the reflectance follow from the mean electronic permittivity. The principal indices are listed lowest first, and the birefringence is their spread.", "Tensors have x along a and y in the plane of a and b, and a Born tensor is that of the atom at its site's listed position, with a row for each direction of the field. An element's sites are numbered in the structure's order.", "The listed frequencies are harmonic, at Γ and transverse, with each degenerate set given once. Stability away from Γ wasn't calculated.", "The remaining notes are on the crystal's structure and ground state.", "The gap in r²SCAN+rVV10 is typically 20 to 30% too narrow, by our tests."], "values": {"static_permittivity": 12.0, "electronic_permittivity": 4.53, "ionic_permittivity": 7.44, "refractive_index": 2.13, "principal_refractive_indices": [2.124, 2.124, 2.136], "birefringence": 0.013, "reflectance_below_the_gap": 0.13, "electronic_polarisability_Å3_per_formula_unit": 43.8, "static_permittivity_tensor": [[11.9, 0, 0], [0, 11.9, 0], [0, 0, 12.1]], "electronic_permittivity_tensor": [[4.51, 0, 0], [0, 4.51, 0], [0, 0, 4.56]], "born_charges_e": [{"site": "Ba1", "mean": 2.59, "tensor": [[2.49, 0, -0.07], [0, 2.57, 0], [-0.06, 0, 2.72]]}, {"site": "Ba2", "mean": 2.59, "tensor": [[2.55, 0, 0.04], [0, 2.51, 0], [0.03, 0, 2.72]]}, {"site": "Sr", "mean": 2.38, "tensor": [[2.44, 0, 0], [0, 2.45, 0], [0, 0, 2.25]]}, {"site": "Ca", "mean": 2.35, "tensor": [[2.38, 0, 0], [0, 2.38, 0], [0, 0, 2.29]]}, {"site": "S1", "mean": -2.48, "tensor": [[-2.47, 0, 0], [0, -2.47, 0], [-0.01, 0, -2.51]]}, {"site": "S2", "mean": -2.47, "tensor": [[-2.46, 0, 0], [-0.01, -2.46, 0], [0, -0.01, -2.49]]}], "infrared_active_frequencies_cm-1": [79, 93, 94, 104, 104, 125, 146, 147, 159, 172, 178, 183, 187, 205, 216, 216, 218, 231], "permittivity_that_each_adds": [0.0, 0.03, 0.04, 0.09, 0.09, 0.02, 0.29, 0.31, 1.76, 0.06, 0.38, 1.8, 1.56, 0.02, 0.0, 0.69, 0.23, 0.08], "other_optical_frequencies_cm-1": [80, 96, 101, 158, 174, 175, 175, 176, 192, 199, 200, 202, 223, 223, 251], "highest_polar_longitudinal_frequency_cm-1": 299}, "structure": {"cell": {"a": 7.446, "b": 12.893, "c": 7.492, "beta": 109.36}, "sites": [["Ba", "2a", 0, 0, 0], ["Ba", "4g", 0, 0.3343, 0], ["Sr", "2d", 0, 0.5, 0.5], ["Ca", "4h", 0, 0.167, 0.5], ["S", "4i", 0.2341, 0, 0.726], ["S", "8j", 0.2463, 0.3293, 0.727]], "relaxed_in": "r²SCAN+rVV10", "starting_structure": "a calculated one from the Alexandria database"}, "ground_state": {"method": "r²SCAN+rVV10", "program": "dft", "energy_above_hull_meV_per_atom": 43, "magnetic_order": "none"}, "notes_on_the_results": {"notes": ["Of the 7.44 that the ions add to the mean permittivity, 1.80 comes from the vibration at 183 cm⁻¹ (kinetic energy 52% S and 45% Ca), 1.76 from that at 159 cm⁻¹ (62% S and 36% Ba) and 1.56 from that at 187 cm⁻¹ (64% S and 32% Ca). The lowest vibration that adds 0.1 or more is at 146 cm⁻¹ (45% Sr, 24% Ca and 21% S), and adds 0.29. The polar vibrations' mean frequency, weighted by what each adds and taken over inverse squares, is 172 cm⁻¹.", "The lowest optical vibration's kinetic energy is 94% Ba, and the highest one's 100% S.", "The structure's symmetry forbids piezoelectricity."]}, "run_times": {"this_property": ["r²SCAN+rVV10 finite-difference Γ-point phonons with their ground state (12 atoms, 60 k-points): 83 s on 16 vCPUs (AMD EPYC).", "r²SCAN DFPT permittivity and Born charges with their ground state (12 atoms, 60 k-points, further k-points of its own for the field's response): 30 s on 16 vCPUs (Intel Xeon).", "Together these used 30 vCPU-minutes."]}}